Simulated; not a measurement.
{"formula": "La3BS6", "space_group": "Cmc2_1", "property": "phonon spectrum", "method": {"name": "harmonic phonons by finite displacements in r²SCAN", "program": "The DFT code for the forces and phonopy 4.13 for the interpolation, with our own scripts for the force constants and sums", "known_error": "In our tests of r²SCAN on insulators without moments, the highest optical frequency at Γ, without any longitudinal shift, was typically 1.3% from the measured one (91 crystals) and the entropy at 298 K 1.2% (62), with nine in ten within about 6 and 4%, but one soft polar mode was 30% too low."}, "notes": ["The force constants are from frozen waves at 6 distinct wavevectors, on a superlattice that is at least 13 Å across.", "The LO–TO splitting is from Born charges and ε∞ found by perturbation theory with r²SCAN.", "The sums over the modes are given whether or not the crystal survives to each temperature, and leave out anharmonicity and thermal expansion.", "An instability between the calculated wavevectors could be missed, as could a weak one to a uniform strain.", "The Debye temperature is that of a Debye spectrum with the same mean frequency, and can lie far from the usual one, which rests on the sound waves.", "The dispersion's lines are in the reciprocal axes of the conventional cell, and run from Γ up to the wave that doubles the primitive cell. A point with * is interpolated, which is least sure for the lowest branches, and can make a real mode imaginary. At ζ = 0 the longitudinal modes have their shift for that direction.", "Wavevectors q are in the reciprocal axes of the conventional cell. After ≡ comes the shortest equivalent one.", "The remaining notes are on the crystal's structure and ground state.", "The gap in r²SCAN is typically 20 to 30% too narrow, by our tests."], "structure": {"cell": {"a": 11.072, "b": 13.703, "c": 6.537}, "sites": [["La", "4a", 0, 0.108, 0], ["La", "8b", 0.1845, 0.3962, 0.0666], ["B", "4a", 0, 0.3071, 0.622], ["S", "4a", 0, 0.2939, 0.3214], ["S", "4a", 0, 0.4431, 0.7262], ["S", "8b", 0.1431, 0.2472, 0.744], ["S", "8b", 0.1597, 0.0192, 0.2869]], "relaxed_in": "r²SCAN", "starting_structure": "a calculated one from the Alexandria database"}, "values": {"has_imaginary_modes": false, "highest_frequency_cm-1": 589, "optical_frequencies_at_gamma_cm-1": [58, 59, 67, 76, 76, 78, 86, 91, 98, 101, 109, 116, 125, 126, 128, 146, 149, 151, 153, 156, 167, 172, 173, 175, 176, 178, 190, 190, 197, 203, 212, 212, 220, 222, 222, 233, 238, 242, 252, 259, 262, 278, 288, 305, 308, 309, 311, 322, 336, 373, 373, 536, 538, 558, 562, 569, 587], "frequencies_at_zone_boundary_cm-1": {"q = (1/2, 1/2, 0)": [35, 40, 46, 48, 74, 74, 77, 78, 84, 86, 89, 93, 101, 104, 104, 126, 128, 134, 137, 142, 154, 156, 164, 164, 168, 175, 178, 182, 186, 190, 193, 197, 207, 212, 216, 217, 222, 232, 236, 241, 245, 250, 270, 273, 289, 296, 297, 305, 312, 313, 329, 331, 373, 374, 538, 542, 554, 563, 583, 586], "q = (1, 0, 0) ≡ (0, 1, 0)": [43, 45, 57, 58, 63, 67, 69, 74, 87, 94, 96, 100, 102, 110, 111, 124, 124, 126, 129, 139, 143, 153, 159, 161, 164, 178, 182, 182, 190, 191, 194, 206, 210, 214, 216, 217, 220, 231, 232, 239, 246, 263, 266, 275, 278, 295, 296, 305, 308, 323, 325, 332, 372, 375, 538, 548, 550, 569, 573, 589], "q = (0, 0, 1/2)": [46, 46, 50, 50, 63, 63, 76, 76, 84, 84, 94, 94, 98, 98, 130, 130, 130, 130, 139, 139, 145, 145, 164, 164, 170, 170, 178, 178, 186, 186, 204, 204, 212, 212, 221, 221, 233, 233, 240, 240, 260, 260, 275, 275, 285, 285, 298, 298, 299, 299, 319, 319, 378, 378, 546, 546, 576, 576, 580, 580], "q = (1/2, 1/2, 1/2)": [49, 49, 63, 63, 68, 68, 73, 73, 80, 80, 94, 94, 107, 107, 124, 124, 129, 129, 138, 138, 145, 145, 161, 161, 165, 165, 180, 180, 194, 194, 203, 203, 216, 216, 228, 228, 232, 232, 238, 238, 260, 260, 272, 272, 288, 288, 294, 294, 303, 303, 314, 314, 378, 378, 545, 545, 569, 569, 584, 584], "q = (1, 0, 1/2)": [58, 58, 61, 61, 69, 69, 75, 75, 82, 82, 92, 92, 114, 114, 117, 117, 136, 136, 136, 136, 140, 140, 159, 159, 161, 161, 183, 183, 192, 192, 204, 204, 222, 222, 226, 226, 232, 232, 240, 240, 263, 263, 273, 273, 283, 283, 300, 300, 300, 300, 309, 309, 378, 378, 544, 544, 573, 573, 581, 581]}, "dispersion_cm-1": {"(ζ, 0, 0)": {"ζ = 0": [0, 0, 0, 58, 59, 67, 76, 76, 78, 86, 91, 98, 101, 109, 116, 125, 126, 140, 146, 149, 153, 156, 161, 167, 172, 175, 176, 178, 183, 190, 191, 197, 211, 212, 214, 220, 222, 222, 233, 239, 242, 252, 262, 278, 288, 295, 305, 308, 311, 317, 322, 336, 373, 373, 536, 538, 558, 562, 587, 587], "ζ = 1/2*": [30, 35, 50, 62, 64, 70, 72, 80, 81, 88, 89, 99, 103, 103, 109, 122, 130, 132, 134, 143, 154, 159, 161, 164, 166, 177, 180, 181, 187, 190, 192, 198, 209, 210, 216, 217, 219, 232, 237, 240, 245, 256, 263, 278, 290, 293, 296, 303, 309, 321, 327, 332, 373, 374, 538, 541, 554, 563, 581, 589], "ζ = 1": [43, 45, 57, 58, 63, 67, 69, 74, 87, 94, 96, 100, 102, 110, 111, 124, 124, 126, 129, 139, 143, 153, 159, 161, 164, 178, 182, 182, 190, 191, 194, 206, 210, 214, 216, 217, 220, 231, 232, 239, 246, 263, 266, 275, 278, 295, 296, 305, 308, 323, 325, 332, 372, 375, 538, 548, 550, 569, 573, 589]}, "(0, ζ, 0)": {"ζ = 0": [0, 0, 0, 58, 59, 67, 76, 77, 78, 86, 92, 98, 101, 109, 119, 126, 127, 128, 149, 151, 153, 156, 156, 167, 173, 175, 176, 178, 183, 190, 197, 201, 203, 211, 212, 220, 222, 233, 233, 238, 246, 259, 262, 273, 282, 288, 307, 308, 309, 311, 322, 336, 373, 373, 538, 553, 558, 566, 569, 587], "ζ = 1/2*": [26, 27, 52, 58, 59, 67, 74, 77, 78, 85, 92, 98, 106, 107, 118, 124, 125, 129, 136, 143, 153, 154, 160, 162, 168, 178, 181, 181, 184, 189, 196, 204, 205, 214, 214, 218, 220, 232, 233, 239, 246, 261, 269, 271, 278, 290, 304, 306, 308, 317, 324, 335, 373, 374, 538, 551, 552, 569, 571, 588], "ζ = 1": [43, 45, 57, 58, 63, 67, 69, 74, 87, 94, 96, 100, 102, 110, 111, 124, 124, 126, 129, 139, 143, 153, 159, 161, 164, 178, 182, 182, 190, 191, 194, 206, 210, 214, 216, 217, 220, 231, 232, 239, 246, 263, 266, 275, 278, 295, 296, 305, 308, 323, 325, 332, 372, 375, 538, 548, 550, 569, 573, 589]}, "(0, 0, ζ)": {"ζ = 0": [0, 0, 0, 58, 59, 67, 76, 76, 78, 86, 91, 98, 101, 109, 116, 125, 128, 135, 146, 149, 151, 153, 156, 170, 172, 173, 175, 176, 180, 190, 190, 201, 203, 212, 216, 222, 222, 233, 238, 242, 252, 257, 259, 272, 278, 288, 305, 308, 309, 316, 322, 336, 373, 378, 536, 553, 562, 569, 576, 587], "ζ = 1/4*": [27, 28, 55, 57, 60, 63, 75, 79, 81, 83, 87, 88, 106, 110, 113, 127, 131, 134, 141, 144, 150, 154, 161, 166, 169, 171, 176, 178, 185, 188, 195, 205, 211, 214, 219, 221, 222, 236, 238, 241, 256, 259, 264, 272, 277, 290, 302, 303, 305, 313, 317, 329, 376, 378, 539, 551, 568, 573, 577, 585], "ζ = 1/2": [46, 46, 50, 50, 63, 63, 76, 76, 84, 84, 94, 94, 98, 98, 130, 130, 130, 130, 139, 139, 145, 145, 164, 164, 170, 170, 178, 178, 186, 186, 204, 204, 212, 212, 221, 221, 233, 233, 240, 240, 260, 260, 275, 275, 285, 285, 298, 298, 299, 299, 319, 319, 378, 378, 546, 546, 576, 576, 580, 580]}}, "density_of_states": {"bin_width_cm-1": 40, "percent_of_modes": [1, 12, 11, 13, 14, 14, 8, 11, 2, 3, 0, 0, 0, 4, 6]}, "mean_frequency_cm-1": 222, "mean_frequency_by_element_cm-1": {"La": 108, "B": 517, "S": 230}, "debye_temperature_of_the_mean_frequency_K": 427, "widest_gap_cm-1": 158, "branch_groups": [{"branches": 52, "range_cm-1": [0, 336], "kinetic_energy_percent": {"S": 64, "La": 35}}, {"branches": 2, "range_cm-1": [373, 378], "kinetic_energy_percent": {"S": 98}}, {"branches": 6, "range_cm-1": [536, 589], "kinetic_energy_percent": {"B": 88, "S": 12}}], "zero_point_energy_meV_per_atom": 41.4, "vibrational_free_energy_meV_per_atom": {"50 K": 41, "100 K": 37, "200 K": 21, "298 K": -5, "600 K": -127, "1000 K": -346}, "vibrational_entropy_J_per_K_mol_atoms": {"50 K": 3.3, "100 K": 9.8, "200 K": 21.4, "298 K": 29.8, "600 K": 46.1, "1000 K": 58.6}, "isochoric_heat_capacity_J_per_K_mol_atoms": {"50 K": 6.1, "100 K": 13.2, "200 K": 19.8, "298 K": 22.2, "600 K": 24.2, "1000 K": 24.6}, "isochoric_specific_heat_at_298_K_J_per_g_K": 0.357, "mean_on_site_force_constant_N_per_m": {"La": 122, "B": 181, "S": 116}, "rms_displacement_along_one_axis_at_298_K_Å": {"La": 0.096, "B": 0.095, "S": 0.1}, "rms_displacement_along_one_axis_at_0_K_Å": {"La": 0.038, "B": 0.061, "S": 0.053}, "rms_displacement_by_axis_at_298_K_Å": {"La": {"a": 0.094, "b": 0.098, "c": 0.097}, "B": {"a": 0.098, "b": 0.093, "c": 0.093}, "S": {"a": 0.1, "b": 0.104, "c": 0.096}}}, "ground_state": {"method": "r²SCAN", "program": "dft", "energy_above_hull_meV_per_atom": 78, "magnetic_order": "none"}, "notes_on_the_results": {"notes": ["The optical frequencies at Γ are without the shift of the longitudinal modes, which takes none above the highest.", "The zone's boundary is listed only where a wave doubles the cell. The softest mode there has 76% of its kinetic energy on La and 23% on S."]}, "run_times": {"this_property": ["r²SCAN single point (20 atoms, 64 k-points): 54 s on 4 vCPUs (Intel Xeon).", "r²SCAN single point, 145 runs: from 12 s (20 atoms, 64 k-points) to 1.7 min (40 atoms, 32 k-points) on 16 vCPUs, summing to 1.8 h.", "r²SCAN DFPT permittivity and Born charges with their ground state (20 atoms, 32 k-points, further k-points of its own for the field's response): 30 s on 16 vCPUs (Intel Xeon).", "phonopy, phonon spectrum and thermal properties from given force constants (20 atoms): 3 s on 4 vCPUs (AMD EPYC).", "phonopy, phonon density of states from given force constants (20 atoms): 2 s on 4 vCPUs (AMD EPYC).", "phonopy, phonon dispersion from given force constants (20 atoms): 2 s on 4 vCPUs (AMD EPYC).", "Together these used 30 vCPU-hours."]}}